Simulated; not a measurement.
{"formula": "K2CoBr2Cl4", "space_group": "C2/m", "property": "orbital make-up of the electronic states", "method": {"name": "r²SCAN+U+rVV10 (U = 2.3 eV on Co), with Löwdin's projections of the states", "program": "our DFT code", "known_error": "In our tests on eleven compounds of Cr to Ni, VASP's U, which acts on other orbitals than our DFT code's, gave the d states 1 to 9 points more of the valence edge, in one made the lowest empty state another band's, and moved the d states' centre up by up to 0.4 eV and the anion's p down by up to 0.6 in the five where those were compared, while another choice of orbitals often changes a share by 10 to 60% of itself."}, "notes": ["Our DFT code projects the states on free atoms' orbitals, made orthogonal by Löwdin's method, and our own script averages over energy, so counts and shares are approximate.", "A shell's centre is the mean energy of the middle 80% of its filled states, over all its element's atoms, and its marks are the means around their 10% and 90% points. Its count includes its share of the bonds, so a formally empty shell has one too.", "Energies are from the Fermi level, and states are counted down to −12 eV, or −17 for K 3p, Br 4p and Cl 3p. A shell may have gaps between its marks, so its centre is a mean and needn't be a level. Weight in a distant band can pull a mark far out, and the centre too.", "The U lowers the filled states of the shell that it acts on and raises the empty ones, so these figures depend on its size.", "Densities of states are of both spins, and are converged to about 5%, except beside narrow peaks and in dips. Those at the Fermi level are averaged over about 0.1 eV, so beside a steep edge they take in its tail.", "The empty d shell of K isn't projected on, though those of Ca, Sr and Ba are. So the other atoms' figures take in part of that weight, and can read up to about a fifth higher than they would beside one of those three.", "The rest of the states lies in shells that aren't named, such as most elements' outer s, or in no orbital, as between the atoms. Most metals' empty p shells aren't projected on, so their neighbours' counts and shares take in part of that weight.", "These states are calculated without spin–orbit coupling, which would split Br 4p.", "The remaining notes are on the crystal's structure and ground state.", "r²SCAN+U+rVV10 can choose the wrong magnetic order, or give one to a crystal that really has none.", "With a U, an order of the d orbitals can distort a crystal far more than it really does."], "caution": "The crystal's structure or ground state is in some doubt; see the notes after the results.", "values": {"filled_shells": {"K 3p": {"electrons_per_atom": 6.0, "centre_eV": -11.94, "lower_mark_eV": -12.0, "upper_mark_eV": -11.9}, "Co 3d": {"electrons_per_atom": 7.2, "centre_eV": -3.71, "lower_mark_eV": -5.2, "upper_mark_eV": -1.3}, "Br 4p": {"electrons_per_atom": 5.4, "centre_eV": -1.51, "lower_mark_eV": -3.7, "upper_mark_eV": -0.4}, "Cl 3p": {"electrons_per_atom": 5.5, "centre_eV": -2.08, "lower_mark_eV": -4.1, "upper_mark_eV": -0.6}}, "states_at_the_fermi_level_per_eV_per_atom": 0.29, "mean_states_per_eV_per_atom_in_ranges_from_the_fermi_level": {"−1.5 to 0 eV": 1.16, "−0.3 to 0 eV": 0.46, "0 to 0.3 eV": 0.15, "0 to 1.5 eV": 0.15}, "shares_at_the_fermi_level_percent": {"Br 4p": 52, "Cl 3p": 41, "Co 3d": 6, "the rest": 1}, "states_at_the_fermi_level_per_eV_per_atom_of_its_element": {"Co 3d": 0.17, "Br 4p": 0.67, "Cl 3p": 0.26}}, "structure": {"cell": {"a": 11.647, "b": 6.972, "c": 6.959, "beta": 126.32}, "sites": [["K", "4i", 0.2495, 0, 0.751], ["Co", "2a", 0, 0, 0], ["Br", "4i", 0.2612, 0, 0.2654], ["Cl", "8j", 0.0009, 0.2311, 0.7714]], "relaxed_in": "r²SCAN+U+rVV10 (U = 2.3 eV on Co)", "starting_structure": "a calculated one from the Alexandria database"}, "ground_state": {"method": "r²SCAN+U+rVV10", "program": "our DFT code", "energy_above_hull_meV_per_atom": 144, "magnetic_order": "ferromagnetic", "kind_of_order_is_decided_in_this_method": false}, "notes_on_the_results": {"notes": ["Within 1.5 eV of the Fermi level the density of states, per eV and atom and averaged over about 0.1 eV, is highest (1.74) at −0.65 eV. It stays above half of that from −2.03 to −0.38 eV, which reaches beyond those 1.5 eV. Within 1.5 eV of the Fermi level it is lowest (0.000) at +1.35 eV.", "The remaining notes are on the crystal's structure and ground state.", "The crystal's structure is within 0.1 Å of space group I4/mmm.", "The crystal's relaxation began in space group I4/mmm with 9 atoms in the primitive cell, and didn't keep that symmetry.", "The magnetic order is undecided, since the lowest states are too close to rank with confidence.", "The gap depends on the order: in r²SCAN+U+rVV10 and on the same k-points, another state, with opposed spins and no net moment, has a gap of 0.26 eV.", "The electrons with a U may settle in several states, and this is the lowest that a search found in this cell.", "The crystal comes out as a metal with its U, which suits insulators: a U favours moments, and an order of charges or orbitals that would open a gap can be missed."]}, "run_times": {"this_property": ["Our DFT code, r²SCAN+U+rVV10 single point with density of states (9 atoms, 7×7×7 k-mesh, 13×13×13 k-mesh for the density of states, spin-polarised): 67 s on 16 vCPUs (AMD EPYC)."]}}